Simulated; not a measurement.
{"formula": "Rb4IBr3", "space_group": "I4/mmm", "property": "relaxed structure and formation energy", "method": {"name": "r²SCAN+rVV10", "program": "dft"}, "notes": ["A learned potential took the relaxation's first steps, and DFT finished it. No distortion of lower symmetry was looked for, except any that an order of spins or orbitals brings, so the crystal may be unstable against one.", "The values with spin–orbit coupling rest on a further run, with no atom moved. All the others leave it out.", "The hull is built from a list of measured and predicted phases of these elements, in the same method. Most of those were relaxed by a learned potential and then loosely by DFT, which in a few left the potential's cell as it was.", "A label such as Rb1 counts that element's sites, in the structure's order.", "The formation energy is relative to bcc Rb, solid I₂ and solid Br₂.", "The gap of a halide in r²SCAN+rVV10 is typically 25 to 35% too narrow, by our tests.", "With spin–orbit coupling a gap in r²SCAN+rVV10 is usually too narrow, so it needn't be nearer the real one than the gap without."], "structure": {"cell": {"a": 6.984, "c": 13.924}, "sites": [["Rb", "4c", 0, 0.5, 0], ["Rb", "4e", 0, 0, 0.2587], ["I", "2a", 0, 0, 0], ["Br", "2b", 0, 0, 0.5], ["Br", "4d", 0, 0.5, 0.25]], "relaxed_in": "r²SCAN+rVV10", "before_relaxation": {"source": "a calculated one from the Alexandria database", "space_group": "I4/mmm", "cell": {"a": 7.136, "c": 14.221}, "sites": [["Rb", "4c", 0, 0.5, 0], ["Rb", "4e", 0, 0, 0.2603], ["I", "2a", 0, 0, 0], ["Br", "2b", 0, 0, 0.5], ["Br", "4d", 0, 0.5, 0.25]]}}, "values": {"formation_energy_eV_per_atom": -1.902, "energy_above_hull_meV_per_atom": 14, "cohesive_energy_eV_per_atom": 3.05, "band_gap_eV": 4.63, "gap_is_direct": true, "least_direct_gap_eV": 4.63, "density_g_per_cm3": 3.46, "volume_Å3_per_atom": 42.45, "magnetic_order": "none", "formation_energy_with_spin_orbit_eV_per_atom": -1.897, "band_gap_with_spin_orbit_eV": 4.36, "least_direct_gap_with_spin_orbit_eV": 4.36, "dimensions_of_bonding": 3, "is_polar": false, "nearest_neighbours_Å": {"Rb–Br": 3.36, "Rb–I": 3.49}, "neighbours": {"Rb1": "4 Br (2 at 3.48 and 2 at 3.49 Å) and 2 I at 3.49 Å [RbBr₄I₂ octahedron]", "Rb2": "5 Br (1 at 3.36 and 4 at 3.49 Å) and 1 I at 3.60 Å [RbBr₅I octahedron]", "I": "6 Rb (4 at 3.49 and 2 at 3.60 Å)", "Br1": "6 Rb (2 at 3.36 and 4 at 3.49 Å)", "Br2": "6 Rb (2 at 3.48 and 4 at 3.49 Å)"}, "lowest_mixture_of_other_formulas": [{"formula": "RbBr", "space_group": "Pm-3m", "share_of_atoms": 0.75, "formation_energy_eV_per_atom": -1.985, "structure_is_from": "the Materials Project"}, {"formula": "RbI", "space_group": "Fm-3m", "share_of_atoms": 0.25, "formation_energy_eV_per_atom": -1.71, "structure_is_from": "the Materials Project"}], "energy_above_that_mixture_meV_per_atom": 14}, "notes_on_the_results": {"notes": ["The RbBr in the mixture lies 3 meV per atom below its usual form, which is in space group Fm-3m (COD 9009737).", "Another structure of this formula, one from Alexandria in space group Cmmm, lies 3 meV per atom below the crystal, which counts as a tie, and its volume is about 2% larger.", "No moments survive from a start with parallel spins.", "The band gap is direct, at Γ."], "on_the_method": {"known_error": "On compounds with a large volume per atom in our tests, it missed measured formation enthalpies by 0.06 eV per atom and volumes by 1.7% on average. Its competing phases and elements may have used any of our builds. Put on one zero, their energies agreed within 0.13 meV per atom in nine of ten, but about one magnetic run in fifty ended in another state."}}, "run_times": {"relaxation_and_ground_state": ["The learned potential PET-MAD, first guess at the structure, which DFT may not use (8 atoms): 12 s on 4 vCPUs (AMD EPYC).", "r²SCAN+rVV10 single point, 2 runs (8 atoms): 7 s (16 k-points) and 21 s (32 k-points, spin-polarised) on 4 vCPUs (Intel Xeon).", "r²SCAN+rVV10 relaxation (8 atoms, 32 k-points, 5 steps): 17 s on 4 vCPUs (Intel Xeon).", "r²SCAN+rVV10 relaxation (8 atoms, 147 k-points, 2 steps): 6 s on 16 vCPUs (Intel Xeon).", "r²SCAN+rVV10 single point with band energies, 2 runs (8 atoms, 32 k-points): 14 s (bands at 12 k-points) and 24 s (bands at 40 k-points) on 4 vCPUs (Intel Xeon).", "r²SCAN+rVV10+SOC single point with band energies, 2 runs (8 atoms, 16 k-points): 11 s (bands at 8 k-points) and 14 s (with a search for the band edges over many further k-points) on 16 vCPUs (Intel Xeon).", "Together these used 15 vCPU-minutes."]}}